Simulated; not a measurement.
{"material": "amorphous MgAl₂O₄", "defect": "C in place of O", "method": "These results are calculated by density functional theory, in the hybrid HSE06 unless a key names another functional. The film is modelled by 6 periodic cells, with no surface, which were chosen from 8 for a low energy and a wide gap. First the learned potential PET-MAD-S 1.6 quenched them from the melt at about 60 K/ps, with springs to keep hot anions from pairing. r²SCAN then aged each by keeping whichever of over 100 local disturbances lowered it, and r²SCAN+rVV10 relaxed it to zero stress. Plain r²SCAN then relaxed its atoms once more. Each site is a random O atom of a cell. The film only relaxes about the defect, and isn't melted or annealed with it, so an impurity that was there during growth may be bonded otherwise. Our plane-wave PAW DFT code relaxed each charge at fixed volume and spin, first in r²SCAN (500 eV) from distorted starts and from the neighbouring charges' structures, and then in HSE06 (450 eV) from the best of those, at the k-point (¼, ¼, ¼), with Γ too for the band edges. Spin–orbit coupling and zero-point motion are left out. Charged cells have Kumagai and Oba's correction, and vertical levels that of Gake et al., both in our own code, with the film's dielectric constants from perturbation theory in r²SCAN, at Γ in one to three of its cells.", "known_error": "In our tests, mostly on vacancies, H and main-group guests in oxides and nitrides, a site's thermodynamic level in HSE06 moved by 0.05 eV in VASP at the same structures (root mean square), by 0.2 in a cell four times as large, and by 0.2 with 60% more starts, which moved a mean of six sites by 0.1. Most hardly moved, and a few by 1 eV or more. Those starts moved HSE06's vertical levels by 0.4 eV, and formation energies in both HSE06 and r²SCAN by 0.2, apart from two sites in Si₃N₄. Where we compared them, HSE06's gaps of such cells lay from about 1.5 eV under measured ones (SiO₂ and AlN) to about 1 over (Nb₂O₅), so whether a level near an edge is in a real film's gap isn't settled.", "check_against_measurements": "In HSE06, eleven vertical levels in amorphous oxides were 0.9 eV from measured absorption, photoemission and detrapping energies (root mean square), which misses our bar of 0.6, though an absorption also has the attraction that these leave out. The error in a change was 1.2 eV, against 2.1 for predicting none. HSE06's thermodynamic levels in two silicate glasses failed against redox potentials in melts: under 80% of pairs were in order, and changes were worse than predicting none. A melt compensates each charge and these cells don't, and the errors follow the defect's charge, by about 1 eV for each unit.", "definitions": "A level is the Fermi level at which two relaxed charges are equal in energy, whatever barrier lies between them. A vertical level keeps the atoms of its first charge, and has no attraction between electron and hole. Each method's edges are its own highest filled and lowest empty levels of the same cell with nothing added. They can be tail states, and they and the film's own traps can lie on the miscoordinated atoms that a fast quench leaves. U is the level at which a charge gains an electron less that at which it loses one. It is given only at sites where every carrier is on or beside the defect, so its mean needn't be the difference of the mean levels. A carrier counts as spread if under about half of it lies in a sphere of 15 atoms' volume. So small a cell can't hold a shallow, hydrogen-like state. A state with no unpaired electron is spin-restricted. Each method has its own state of each charge, which is the lowest that it found, except that one with a spread carrier has to be 0.7 eV lower to count, and one with a carrier trapped elsewhere 0.5 eV. Charges that weren't tried can be lower, as the film itself can trap further carriers. A bond is any contact within 0.45 Å of the covalent radii's sum that no third atom bridges at over 80°. Formation energies have the Fermi level at the method's own valence edge, and exchange atoms with graphite and O₂ molecules. They leave out what the glass itself gained, where undoing the defect shows a gain. An atom's spin or share is that in its Voronoi cell.", "charges_tried": ["+2", "+1", "0", "−1", "−2"], "site": "2 of 6", "place_angstrom": [1.05, 7.36, 3.04], "bonds_of_the_O_that_was_there_in_r2scan": "Al at 1.80, Al at 1.87, Al at 1.91, Mg at 2.10 Å", "the_host_cells_atoms_by_number_of_bonds_in_r2scan": {"Al": {"4": 19, "5": 10, "6": 1}, "Mg": {"4": 4, "5": 9, "6": 2}, "O": {"3": 37, "4": 21, "5": 2}}, "structure_before_relaxing_made_from_the_r2scan_host": {"lattice_angstrom": [[10.56, -0.087, -0.079], [-0.087, 10.398, -0.064], [-0.079, -0.064, 10.537]], "positions_angstrom": {"Al1": [5.94, 4.64, 3.95], "Al2": [5.95, 8.76, 10.22], "Al3": [5.32, 10.09, 2.38], "Al4": [1.57, 4.06, 5.1], "Al5": [8.89, 0.0, 6.68], "Al6": [9.71, 3.0, 6.85], "Al7": [7.87, 10.24, 4.1], "Al8": [3.29, 1.62, 6.0], "Al9": [7.21, 6.09, 9.44], "Al10": [3.18, 3.06, 10.16], "Al11": [3.85, 9.22, 8.39], "Al12": [7.29, 5.31, 6.71], "Al13": [7.19, 7.39, 4.43], "Al14": [5.62, 9.8, 5.71], "Al15": [7.66, 0.69, 9.35], "Al16": [1.58, 4.3, 8.34], "Al17": [3.23, 5.03, 2.87], "Al18": [1.91, 7.24, 1.39], "Al19": [8.94, 4.17, 0.92], "Al20": [9.5, 0.74, 1.58], "Al21": [7.02, 2.3, 2.41], "Al22": [2.99, 9.63, 4.07], "Al23": [2.11, 7.1, 7.51], "Al24": [0.29, 9.25, 0.01], "Al25": [0.28, 5.65, 2.69], "Al26": [8.62, 8.23, 8.34], "Al27": [1.85, 6.88, 4.58], "Al28": [1.07, 2.92, 1.7], "Al29": [1.96, 0.83, 8.61], "Al30": [5.17, 1.2, 8.77], "Mg31": [10.23, 6.02, 9.62], "Mg32": [6.69, 2.31, 6.57], "Mg33": [3.83, 2.1, 2.9], "Mg34": [4.25, 4.38, 7.03], "Mg35": [10.3, 2.08, 9.4], "Mg36": [4.41, 6.1, 9.24], "Mg37": [8.94, 4.28, 4.41], "Mg38": [4.57, 6.79, 5.51], "Mg39": [6.35, 3.65, 9.91], "Mg40": [0.56, 1.37, 4.51], "Mg41": [9.75, 6.82, 6.17], "Mg42": [5.39, 6.77, 1.65], "Mg43": [0.98, 9.42, 6.35], "Mg44": [2.75, 0.15, 0.73], "Mg45": [10.33, 8.89, 3.32], "O46": [0.87, 0.31, 9.89], "O47": [1.13, 6.06, 8.43], "O48": [6.85, 2.01, 8.51], "O49": [5.71, 8.7, 1.39], "O50": [0.41, 5.51, 4.59], "O51": [5.92, 5.77, 0.06], "O52": [4.77, 2.57, 9.85], "O53": [8.52, 5.19, 10.15], "O54": [1.61, 4.31, 2.65], "O55": [6.11, 6.34, 3.42], "O56": [0.61, 6.15, 0.96], "O57": [1.29, 9.89, 4.38], "O58": [5.68, 4.97, 5.69], "O59": [5.03, 10.1, 7.43], "O60": [9.62, 1.39, 7.53], "O61": [6.12, 9.73, 3.87], "O62": [10.45, 3.32, 0.46], "O63": [2.68, 2.33, 1.16], "O64": [8.12, 0.9, 2.69], "O65": [4.63, 2.36, 6.94], "O66": [4.52, 8.06, 9.48], "O67": [2.53, 2.45, 4.56], "O68": [10.39, 3.8, 8.21], "O69": [9.96, 8.0, 9.45], "O70": [9.0, 1.08, -0.07], "O71": [9.61, 8.75, 6.77], "O72": [0.25, 1.66, 2.55], "O73": [1.13, 7.42, 6.07], "O74": [-0.03, 3.13, 5.34], "O75": [9.53, 0.26, 4.97], "O76": [7.96, 9.85, 8.13], "O77": [8.36, 6.48, 7.75], "O78": [3.07, 4.66, 9.46], "O79": [8.13, 3.71, 6.42], "O80": [8.14, 6.05, 5.21], "O81": [3.52, 0.34, 9.36], "O82": [7.22, 0.48, 5.85], "O83": [3.3, 7.98, 4.54], "O84": [6.11, 8.03, 5.73], "O85": [5.53, 1.43, 2.25], "O86": [2.94, 5.44, 4.57], "O87": [2.28, 4.03, 6.73], "O88": [1.94, 0.85, 6.87], "O89": [2.26, 8.82, 7.86], "O90": [4.11, 0.25, 5.17], "O91": [1.86, 2.53, 9.07], "O92": [3.5, 10.23, 2.47], "O93": [10.05, 9.51, 1.48], "O94": [7.49, 3.19, 0.99], "O95": [9.29, 4.79, 2.52], "O96": [6.24, 5.06, 8.22], "O97": [1.91, 8.72, 0.55], "O98": [3.41, 6.4, 1.8], "O99": [7.15, 3.38, 3.81], "O100": [6.13, 0.09, 10.0], "O101": [7.28, 7.84, 9.6], "O102": [3.73, 6.42, 7.29], "O103": [4.6, 3.99, 2.98], "O104": [8.44, 8.5, 3.86], "C105": [1.05, 7.36, 3.04]}}, "gap_in_hse06_ev": 5.35, "gap_in_r2scan_ev": 4.29, "levels": [{"charges": "+2/+1", "above_valence_edge_in_hse06_ev": 2.38, "below_conduction_edge_in_hse06_ev": 2.97, "above_valence_edge_in_r2scan_ev": 1.55}, {"charges": "+1/0", "above_valence_edge_in_hse06_ev": 3.08, "below_conduction_edge_in_hse06_ev": 2.27, "above_valence_edge_in_r2scan_ev": 2.29}, {"charges": "0/−1", "above_valence_edge_in_hse06_ev": 3.86, "below_conduction_edge_in_hse06_ev": 1.49, "above_valence_edge_in_r2scan_ev": 2.78}, {"charges": "−1/−2", "above_valence_edge_in_hse06_ev": 3.76, "below_conduction_edge_in_hse06_ev": 1.59, "above_valence_edge_in_r2scan_ev": 3.02}, {"charges": "0/−2", "above_valence_edge_in_hse06_ev": 3.81, "below_conduction_edge_in_hse06_ev": 1.54, "above_valence_edge_in_r2scan_ev": 2.9}], "vertical_levels": [{"from_charge": "+2", "to_charge": "+1", "above_valence_edge_in_hse06_ev": 4.93, "below_conduction_edge_in_hse06_ev": 0.42}, {"from_charge": "+1", "to_charge": "+2", "above_valence_edge_in_hse06_ev": 0.38, "below_conduction_edge_in_hse06_ev": 4.97}, {"from_charge": "+1", "to_charge": "0", "above_valence_edge_in_hse06_ev": 4.69, "below_conduction_edge_in_hse06_ev": 0.65}, {"from_charge": "0", "to_charge": "+1", "above_valence_edge_in_hse06_ev": 1.47, "below_conduction_edge_in_hse06_ev": 3.88}, {"from_charge": "−1", "to_charge": "0", "above_valence_edge_in_hse06_ev": 1.34, "below_conduction_edge_in_hse06_ev": 4.0}, {"from_charge": "−1", "to_charge": "−2", "above_valence_edge_in_hse06_ev": 5.29, "below_conduction_edge_in_hse06_ev": 0.05}, {"from_charge": "−2", "to_charge": "−1", "above_valence_edge_in_hse06_ev": 2.39, "below_conduction_edge_in_hse06_ev": 2.96}], "u_by_charge_in_hse06_ev": {"+1": 0.7, "0": 0.78, "−1": -0.1}, "states_in_hse06": [{"charge": "+2", "unpaired_electrons": 0, "carriers": "on or beside the defect", "lowest_of_the_charges_tried_at_fermi_levels": "below 2.38 eV", "formation_energy_in_r2scan_ev": 4.92, "correction_included_in_hse06_ev": 0.63, "bonds_of_the_added_C": "O at 1.32, Al at 2.02, Al at 2.19, Al at 2.40 Å", "new_bonds_between_anions": ["O56–C105 at 1.32 Å"], "other_minima": [{"uncorrected_energy_over_this_in_hse06_ev": 0.06, "unpaired_electrons": 2}], "unpaired_electrons_tried_in_either_method": [0, 2], "starts": {"HSE06": 3, "r²SCAN": 17}, "largest_force_ev_per_angstrom": 0.036, "relaxed_positions_of_atoms_that_moved_over_0.15_angstrom": {"Al1": [5.76, 4.76, 4.03], "Al3": [5.54, 9.94, 2.49], "Al4": [2.03, 3.83, 5.42], "Al5": [8.96, 0.1, 6.82], "Al6": [9.84, 3.14, 6.78], "Al7": [8.04, 10.23, 4.24], "Al8": [3.48, 1.34, 5.94], "Al9": [7.12, 6.05, 9.32], "Al10": [3.13, 2.93, 10.09], "Al11": [3.75, 9.03, 8.49], "Al13": [7.09, 7.53, 4.43], "Al14": [5.7, 9.68, 5.85], "Al15": [7.66, 0.74, 9.49], "Al16": [1.67, 4.39, 8.49], "Al17": [3.05, 5.4, 2.79], "Al18": [3.2, 8.23, 1.24], "Al22": [3.09, 9.3, 4.05], "Al23": [1.89, 7.35, 7.76], "Al29": [1.88, 0.67, 8.45], "Mg31": [9.94, 5.86, 9.03], "Mg32": [6.88, 2.24, 6.61], "Mg33": [3.88, 2.42, 2.87], "Mg34": [4.62, 3.99, 7.42], "Mg36": [3.98, 6.19, 9.87], "Mg37": [8.62, 4.34, 4.32], "Mg38": [4.57, 6.85, 6.06], "Mg41": [9.6, 7.22, 5.64], "Mg42": [5.8, 6.67, 1.6], "Mg43": [0.88, 9.46, 6.21], "Mg44": [2.52, 0.41, 0.49], "Mg45": [10.36, 8.57, 3.11], "O46": [0.73, 0.35, 9.8], "O47": [1.28, 6.14, 8.76], "O49": [6.17, 8.65, 1.46], "O50": [0.1, 6.74, 4.05], "O52": [4.71, 2.68, 9.51], "O54": [1.57, 4.42, 2.42], "O56": [0.79, 6.94, 1.58], "O57": [1.36, 9.59, 4.23], "O58": [5.55, 5.04, 5.78], "O59": [5.01, 9.9, 7.55], "O60": [9.67, 1.57, 7.53], "O61": [6.33, 9.47, 3.98], "O65": [4.82, 2.08, 6.85], "O66": [4.25, 8.29, 10.12], "O67": [2.78, 2.37, 4.62], "O68": [10.46, 4.03, 8.13], "O70": [8.97, 1.21, 0.07], "O73": [1.08, 7.35, 6.23], "O74": [0.3, 3.37, 5.39], "O75": [9.66, 0.39, 5.11], "O76": [8.11, 9.95, 8.3], "O78": [2.92, 4.6, 9.8], "O79": [8.22, 3.71, 6.27], "O83": [3.36, 7.72, 4.72], "O84": [6.16, 7.95, 5.91], "O85": [5.47, 1.32, 2.47], "O86": [2.52, 5.29, 4.59], "O87": [2.67, 4.17, 7.01], "O88": [1.94, 0.87, 6.68], "O89": [1.99, 9.12, 7.97], "O90": [4.2, -0.05, 5.12], "O92": [3.76, 9.54, 2.39], "O96": [6.37, 4.85, 8.14], "O97": [1.94, 8.98, 0.36], "O98": [3.76, 6.52, 1.49], "O99": [6.92, 3.43, 3.82], "O101": [7.05, 7.83, 9.37], "O102": [3.69, 7.22, 7.82], "O103": [4.41, 4.29, 2.99], "O104": [8.61, 8.48, 4.1], "C105": [1.86, 7.17, 2.32]}}, {"charge": "+1", "unpaired_electrons": 1, "carriers": "on or beside the defect", "lowest_of_the_charges_tried_at_fermi_levels": "above 2.38 eV and below 3.08 eV", "formation_energy_in_r2scan_ev": 6.47, "correction_included_in_hse06_ev": 0.13, "bonds_of_the_added_C": "O at 1.42, Al at 1.95, Al at 2.01, Mg at 2.30 Å", "new_bonds_between_anions": ["O56–C105 at 1.42 Å"], "atoms_with_most_spin": [{"atom": "C105", "spin": 0.57}, {"atom": "O56", "spin": 0.18, "from_the_added_atom_angstrom": 1.4, "bonds": "C at 1.42, Al at 1.76, Mg at 2.08 Å"}], "other_minima": [{"uncorrected_energy_over_this_in_hse06_ev": 0.28, "unpaired_electrons": 1}], "unpaired_electrons_tried_in_either_method": [1, 3], "starts": {"HSE06": 3, "r²SCAN": 23}, "largest_force_ev_per_angstrom": 0.011, "relaxed_positions_of_atoms_that_moved_over_0.15_angstrom": {"Al1": [5.79, 4.74, 4.01], "Al3": [5.49, 9.88, 2.5], "Al4": [2.06, 3.8, 5.42], "Al5": [8.93, 0.08, 6.83], "Al6": [9.87, 3.1, 6.78], "Al7": [8.06, 10.19, 4.23], "Al8": [3.51, 1.33, 5.94], "Al9": [7.1, 6.04, 9.33], "Al10": [3.13, 2.92, 10.09], "Al11": [3.78, 8.98, 8.42], "Al13": [7.08, 7.53, 4.42], "Al14": [5.7, 9.66, 5.84], "Al15": [7.66, 0.77, 9.48], "Al16": [1.67, 4.38, 8.48], "Al17": [3.08, 5.35, 2.79], "Al18": [2.86, 8.06, 1.62], "Al19": [8.87, 4.05, 0.85], "Al22": [3.02, 9.3, 4.13], "Al23": [1.87, 7.37, 7.69], "Al25": [0.16, 5.53, 2.87], "Al27": [1.7, 6.73, 4.72], "Al29": [1.93, 0.64, 8.47], "Mg31": [9.92, 5.82, 9.02], "Mg32": [6.89, 2.25, 6.57], "Mg33": [3.9, 2.38, 2.87], "Mg34": [4.63, 3.99, 7.41], "Mg36": [3.94, 6.24, 9.92], "Mg37": [8.73, 4.43, 4.36], "Mg38": [4.53, 6.8, 5.98], "Mg41": [9.57, 7.09, 5.73], "Mg42": [5.75, 6.7, 1.59], "Mg43": [0.81, 9.51, 6.2], "Mg44": [2.63, 0.28, 0.5], "Mg45": [10.39, 8.72, 3.07], "O47": [1.25, 6.14, 8.67], "O49": [6.15, 8.66, 1.43], "O50": [0.0, 5.84, 4.58], "O51": [5.86, 5.71, -0.06], "O52": [4.7, 2.7, 9.48], "O54": [1.56, 4.49, 2.37], "O56": [0.31, 7.09, 2.07], "O57": [1.35, 9.82, 4.25], "O58": [5.54, 4.99, 5.77], "O59": [5.02, 9.91, 7.52], "O61": [6.37, 9.42, 3.95], "O65": [4.83, 2.08, 6.84], "O66": [4.32, 8.25, 9.95], "O67": [2.85, 2.36, 4.61], "O68": [10.47, 3.99, 8.14], "O70": [8.99, 1.27, 0.04], "O73": [1.03, 7.47, 6.17], "O74": [0.39, 3.2, 5.44], "O75": [9.66, 0.35, 5.13], "O76": [8.1, 9.94, 8.33], "O78": [2.88, 4.6, 9.83], "O79": [8.26, 3.72, 6.28], "O80": [7.95, 6.09, 5.19], "O83": [3.27, 7.71, 4.77], "O84": [6.12, 7.94, 5.9], "O85": [5.47, 1.27, 2.49], "O86": [2.68, 5.24, 4.59], "O87": [2.68, 4.17, 7.01], "O88": [1.99, 0.86, 6.7], "O89": [2.0, 9.12, 7.98], "O90": [4.23, -0.06, 5.11], "O92": [3.7, 9.46, 2.45], "O94": [7.35, 3.14, 1.05], "O95": [9.27, 4.57, 2.47], "O96": [6.35, 4.86, 8.14], "O97": [1.92, 8.85, 0.44], "O98": [3.74, 6.53, 1.56], "O99": [6.95, 3.42, 3.85], "O101": [7.09, 7.81, 9.39], "O102": [3.65, 7.2, 7.71], "O103": [4.46, 4.24, 2.93], "O104": [8.66, 8.43, 4.08], "C105": [1.52, 7.28, 2.8]}}, {"charge": "0", "unpaired_electrons": 0, "carriers": "on or beside the defect", "lowest_of_the_charges_tried_at_fermi_levels": "above 3.08 eV and below 3.81 eV", "formation_energy_in_r2scan_ev": 8.75, "bonds_of_the_added_C": "O at 1.56, Al at 1.91, Al at 1.93, Mg at 2.18, Al at 2.25 Å", "new_bonds_between_anions": ["O56–C105 at 1.56 Å"], "other_minima": [{"uncorrected_energy_over_this_in_hse06_ev": 1.19, "unpaired_electrons": 2}], "unpaired_electrons_tried_in_either_method": [0, 2], "starts": {"HSE06": 2, "r²SCAN": 18}, "largest_force_ev_per_angstrom": 0.026, "relaxed_positions_of_atoms_that_moved_over_0.15_angstrom": {"Al1": [5.76, 4.77, 3.99], "Al3": [5.47, 9.89, 2.5], "Al4": [2.07, 3.82, 5.43], "Al5": [8.92, 0.09, 6.83], "Al6": [9.87, 3.1, 6.79], "Al7": [8.08, 10.19, 4.22], "Al8": [3.51, 1.33, 5.93], "Al10": [3.13, 2.9, 10.11], "Al11": [3.8, 8.96, 8.39], "Al13": [7.08, 7.54, 4.42], "Al14": [5.69, 9.67, 5.82], "Al15": [7.67, 0.77, 9.48], "Al16": [1.68, 4.37, 8.5], "Al17": [2.99, 5.48, 2.79], "Al18": [2.81, 8.0, 1.66], "Al19": [8.89, 4.04, 0.86], "Al22": [2.98, 9.31, 4.11], "Al23": [1.87, 7.36, 7.7], "Al25": [0.19, 5.53, 2.87], "Al27": [1.66, 6.76, 4.72], "Al29": [1.95, 0.62, 8.5], "Mg31": [9.95, 5.83, 9.04], "Mg32": [6.88, 2.25, 6.56], "Mg33": [3.89, 2.46, 2.88], "Mg34": [4.63, 3.99, 7.4], "Mg36": [3.95, 6.23, 9.96], "Mg37": [8.74, 4.46, 4.36], "Mg38": [4.51, 6.79, 5.95], "Mg41": [9.57, 7.11, 5.7], "Mg42": [5.76, 6.72, 1.58], "Mg43": [0.83, 9.52, 6.2], "Mg44": [2.7, 0.22, 0.55], "Mg45": [10.49, 8.58, 3.02], "O47": [1.27, 6.13, 8.68], "O49": [6.14, 8.68, 1.43], "O50": [-0.05, 5.81, 4.59], "O52": [4.71, 2.69, 9.49], "O54": [1.57, 4.41, 2.44], "O56": [0.27, 7.01, 1.98], "O58": [5.54, 5.0, 5.76], "O59": [5.02, 9.92, 7.5], "O60": [9.65, 1.54, 7.56], "O61": [6.37, 9.42, 3.94], "O65": [4.84, 2.08, 6.84], "O66": [4.38, 8.23, 9.89], "O67": [2.87, 2.38, 4.63], "O68": [10.48, 3.99, 8.14], "O70": [9.0, 1.24, 0.05], "O73": [1.0, 7.48, 6.19], "O74": [0.4, 3.18, 5.47], "O75": [9.64, 0.39, 5.14], "O76": [8.09, 9.94, 8.32], "O78": [2.89, 4.59, 9.84], "O79": [8.26, 3.72, 6.27], "O80": [7.94, 6.11, 5.2], "O83": [3.27, 7.74, 4.79], "O84": [6.1, 7.94, 5.89], "O85": [5.45, 1.29, 2.49], "O86": [2.67, 5.28, 4.66], "O87": [2.69, 4.14, 7.04], "O89": [2.01, 9.11, 7.99], "O90": [4.23, -0.05, 5.09], "O92": [3.68, 9.47, 2.43], "O95": [9.29, 4.53, 2.48], "O96": [6.36, 4.85, 8.14], "O97": [1.95, 8.81, 0.43], "O98": [3.79, 6.55, 1.48], "O99": [6.93, 3.44, 3.83], "O101": [7.13, 7.81, 9.42], "O102": [3.64, 7.19, 7.67], "O103": [4.4, 4.33, 2.94], "O104": [8.68, 8.43, 4.08], "C105": [1.55, 7.22, 2.86]}}, {"charge": "−1", "unpaired_electrons": 1, "carriers": "on or beside the defect", "formation_energy_in_r2scan_ev": 11.53, "correction_included_in_hse06_ev": 0.23, "bonds_of_the_added_C": "Al at 1.89, Al at 1.90, Al at 2.00, Mg at 2.08 Å", "atoms_with_most_spin": [{"atom": "C105", "spin": 0.64}, {"atom": "O56", "spin": 0.12, "from_the_added_atom_angstrom": 2.5, "bonds": "Al at 1.79, Al at 1.85, Mg at 1.96 Å"}], "unpaired_electrons_tried_in_either_method": [1], "starts": {"HSE06": 1, "r²SCAN": 19}, "largest_force_ev_per_angstrom": 0.026, "relaxed_positions_of_atoms_that_moved_over_0.15_angstrom": {"O47": [1.21, 6.01, 8.58], "O73": [1.11, 7.34, 6.19], "O97": [1.95, 8.71, 0.4], "C105": [1.08, 7.53, 3.06]}}, {"charge": "−2", "unpaired_electrons": 0, "lowest_of_the_charges_tried_at_fermi_levels": "above 3.81 eV", "formation_energy_in_r2scan_ev": 14.56, "correction_included_in_hse06_ev": 0.89, "bonds_of_the_added_C": "Al at 1.82, Al at 1.88, Al at 1.89, Mg at 2.03 Å", "unpaired_electrons_tried_in_either_method": [0], "starts": {"HSE06": 1, "r²SCAN": 9}, "largest_force_ev_per_angstrom": 0.032, "relaxed_positions_of_atoms_that_moved_over_0.15_angstrom": {"Al17": [3.14, 5.15, 2.93], "Al27": [1.98, 7.06, 4.61], "Mg41": [9.86, 6.77, 5.9], "O50": [0.21, 5.38, 4.83], "O54": [1.56, 4.29, 2.83], "O56": [0.7, 5.99, 0.89], "O57": [1.31, 10.02, 4.49], "O78": [3.19, 4.58, 9.33], "O83": [3.44, 8.13, 4.75], "O97": [1.92, 8.66, 0.42]}}]}